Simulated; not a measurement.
{"material": "amorphous Hf₆₃Ta₃₇ oxide", "family": "amorphous high-κ oxides", "design": {"base": "Hf", "second": "Ta", "second_percent": 37, "third": null, "third_percent": 0, "fourth": null, "fourth_percent": 0, "nitrogen": 0}, "nominal_atomic_percent": {"Hf": 19.78, "O": 68.6, "Ta": 11.62}, "method": "One cell of this glass, which learned potentials quenched from the melt and DFT then relaxed. One cell's values scatter about the glass's. Springs kept the hot anions from pairing. So fast a quench leaves more disorder than a real glass has, and the composition may really crystallise or unmix. VASP then calculated the cells in r²SCAN+rVV10 at one k-point, without spin. A cell counts as relaxed if no force is over 0.15 eV/Å. A learned potential proposes how the ions follow a strain or a field, and directions in which it slides are pinned. That can leave one cell's modulus a fifth too high. The moduli are Voigt's averages, an upper bound. Neighbours are counted within 1.32 times the cation's usual distance to its three nearest anions, and their means are over the cations. The mean bond length averages each kind of bond's median. The formation energy is from the elements' crystals and molecules, whose runs had their own cutoff and k-meshes, with no correction. The electrons' responses are plain r²SCAN's. The spectrum is of independent electrons on a finer mesh, with the empty bands raised by HSE06's shift. Tauc's line is fitted where α is 30,000 to 200,000 per cm, and no gap is given where it ends well below the cells' lowest transitions. The index is at 633 nm, from ε∞ in a finite field, with that spectrum's dispersion.", "check_against_measurements": {"summary": "Against measurements on dense films and bulk glasses of oxides and oxynitrides, this method's mean error, and its root-mean-square error in a change, were: density 1% low and 5% (45 cases); Young's modulus 18% low and 21% (29 cases); index 1% high and 3% (34 cases); dielectric constant κ 3% low and 37% (76 cases); Tauc gap 13% low and 23% (31 cases, and 1 with no value). Over amorphous materials of all sorts, they were 1% high and 2% for 50 bond lengths, and 1% high and 13% for 53 coordination numbers. No formation energy or thermal conductivity was compared.", "properties": {"density": {"bar": "met", "least_change_taken_as_resolved": "12%"}, "Young's modulus": {"bar": "missed, with an error in a change of 21% (23% among films), against a bar of 11% and 64% for predicting no change", "least_change_taken_as_resolved": "26%"}, "refractive index": {"bar": "missed, with an error in a change of 4.1% among films, against a bar of 3.5% and 19% for predicting no change", "least_change_taken_as_resolved": "7%"}, "dielectric constant κ": {"bar": "missed, with an error in a change of 37% (45% among films), against a bar of 15% and 90% for predicting no change", "least_change_taken_as_resolved": "57%"}, "Tauc gap": {"bar": "missed, with an error in a change of 23%, against a bar of 9% and 39% for predicting no change", "least_change_taken_as_resolved": "26%"}, "mean bond length": {"bar": "missed, with an error in a change of 2.7% among films, against a bar of 2% and 22% for predicting no change", "least_change_taken_as_resolved": "4%"}, "mean coordination number": {"bar": "missed, with an error in a change of 13% (15% among films), against a bar of 10% and 69% for predicting no change", "least_change_taken_as_resolved": "17%"}}}, "atoms_in_the_cell": {"Hf": 20, "O": 70, "Ta": 12}, "density_g_per_cm3": 8.432, "youngs_modulus_gpa": 124.562, "mean_coordination": 6.125, "mean_bond_length_angstrom": 2.059, "formation_energy_ev_per_atom": -3.45, "bulk_modulus_gpa": 100.028, "shear_modulus_gpa": 48.188, "failures": [], "structure_from_the_learned_potential": {"cubic_cell_side_angstrom": 11.085, "positions_angstrom": {"Hf": [[6.235, 10.531, 4.659], [7.843, 7.605, 3.935], [9.03, 9.295, 8.818], [9.374, 4.21, 5.386], [0.076, 1.214, 6.005], [1.272, 3.573, 3.92], [3.476, 10.662, 0.64], [9.922, 4.256, 1.596], [7.144, 4.856, 8.085], [5.608, 2.412, 5.451], [6.976, 4.674, 3.252], [7.731, 1.397, 7.841], [2.894, 0.487, 3.552], [1.684, 0.016, 8.913], [9.97, 6.082, 8.934], [0.128, 1.227, 1.035], [4.46, 2.395, 9.21], [5.139, 5.097, 0.009], [8.239, 6.888, 0.401], [8.637, 10.112, 1.607]], "O": [[2.526, 10.077, 4.784], [6.515, 1.336, 3.615], [8.392, 0.101, 9.325], [1.326, 1.502, 4.449], [1.804, 0.371, 1.679], [6.706, 3.078, 7.129], [8.301, 3.047, 9.127], [8.562, 8.181, 2.085], [6.167, 9.088, 3.179], [0.411, 2.901, 2.082], [4.955, 9.606, 5.974], [3.792, 7.113, 1.586], [8.184, 5.745, 4.692], [7.136, 8.618, 5.544], [7.183, 0.264, 0.827], [9.764, 7.648, 7.635], [2.039, 9.7, 10.549], [0.325, 1.262, 10.026], [0.399, 3.472, 5.947], [7.853, 9.136, 10.866], [5.233, 3.606, 3.817], [0.832, 6.873, 9.427], [2.013, 5.254, 7.503], [9.867, 2.721, 0.168], [10.528, 9.97, 0.687], [3.271, 0.815, 9.907], [6.804, 9.125, 8.487], [3.659, 7.67, 4.574], [3.679, 4.606, 1.477], [3.428, 5.995, 10.281], [6.395, 6.379, 7.071], [1.479, 1.594, 7.472], [1.101, 7.517, 1.01], [7.592, 3.306, 4.751], [5.58, 4.297, 9.285], [4.11, 7.811, 7.405], [5.017, 9.839, 10.766], [8.19, 10.618, 3.643], [0.031, 10.436, 5.502], [2.593, 10.091, 7.547], [9.729, 8.021, 4.627], [2.819, 3.909, 5.253], [9.126, 4.943, 7.273], [10.435, 4.498, 3.722], [4.577, 2.846, 0.045], [9.826, 1.677, 7.659], [1.651, 5.437, 3.048], [8.425, 3.093, 2.385], [4.497, 0.823, 4.766], [0.001, 4.237, 8.99], [2.907, 2.649, 2.946], [6.9, 0.758, 6.117], [9.642, 0.785, 2.184], [4.125, 2.626, 7.07], [6.142, 4.064, 1.501], [6.042, 6.55, 3.361], [0.01, 9.758, 9.036], [9.582, 1.984, 4.963], [9.152, 9.997, 6.989], [6.043, 1.0, 9.084], [1.267, 4.841, 0.192], [4.401, 0.972, 1.849], [6.315, 6.599, 0.304], [9.757, 5.488, 11.068], [9.779, 7.852, 10.23], [8.381, 5.647, 2.055], [2.692, 3.462, 9.051], [1.16, 8.085, 6.271], [8.001, 6.132, 9.405], [3.676, 9.645, 2.422]], "Ta": [[6.647, 10.581, 10.315], [2.912, 8.858, 6.146], [0.438, 8.642, 10.746], [10.144, 2.665, 9.363], [10.446, 8.782, 6.111], [4.579, 7.976, 3.039], [2.269, 3.456, 6.944], [4.535, 2.89, 2.032], [1.942, 5.273, 9.46], [2.244, 5.943, 1.428], [8.378, 1.572, 3.539], [5.91, 8.216, 7.072]]}}, "structure_relaxed_by_dft": {"cubic_cell_side_angstrom": 11.056, "positions_angstrom": {"Hf": [[6.196, 10.522, 4.625], [7.828, 7.581, 3.916], [9.008, 9.29, 8.801], [9.356, 4.194, 5.374], [0.074, 1.213, 5.987], [1.282, 3.563, 3.901], [3.466, 10.61, 0.636], [9.907, 4.255, 1.595], [7.121, 4.845, 8.067], [5.574, 2.421, 5.433], [6.963, 4.657, 3.249], [7.718, 1.391, 7.804], [2.871, 0.471, 3.532], [1.698, 0.011, 8.895], [9.938, 6.06, 8.914], [0.122, 1.22, 1.029], [4.464, 2.391, 9.189], [5.129, 5.083, 0.026], [8.217, 6.883, 0.404], [8.612, 10.101, 1.594]], "O": [[2.497, 10.048, 4.787], [6.459, 1.366, 3.554], [8.384, 0.126, 9.315], [1.303, 1.492, 4.422], [1.795, 0.357, 1.667], [6.694, 3.071, 7.105], [8.261, 3.027, 9.112], [8.537, 8.174, 2.077], [6.161, 9.066, 3.156], [0.419, 2.891, 2.075], [4.939, 9.577, 5.95], [3.787, 7.122, 1.56], [8.165, 5.713, 4.683], [7.119, 8.594, 5.521], [7.156, 0.273, 0.825], [9.724, 7.634, 7.618], [2.045, 9.656, 10.51], [0.33, 1.255, 9.999], [0.413, 3.463, 5.934], [7.852, 9.123, 10.837], [5.213, 3.632, 3.821], [0.829, 6.864, 9.414], [2.007, 5.247, 7.486], [9.839, 2.717, 0.179], [10.496, 9.96, 0.665], [3.279, 0.811, 9.9], [6.783, 9.125, 8.477], [3.639, 7.635, 4.565], [3.69, 4.601, 1.503], [3.408, 5.974, 10.281], [6.39, 6.359, 7.035], [1.484, 1.582, 7.45], [1.085, 7.496, 1.022], [7.567, 3.28, 4.744], [5.556, 4.293, 9.258], [4.101, 7.774, 7.387], [5.011, 9.78, 10.752], [8.157, 10.609, 3.641], [0.027, 10.405, 5.494], [2.605, 10.058, 7.533], [9.707, 7.99, 4.597], [2.847, 3.869, 5.233], [9.109, 4.917, 7.269], [10.413, 4.48, 3.712], [4.559, 2.859, 0.05], [9.799, 1.678, 7.624], [1.661, 5.43, 3.057], [8.403, 3.105, 2.381], [4.477, 0.821, 4.743], [0.007, 4.218, 8.974], [2.901, 2.627, 2.931], [6.882, 0.772, 6.064], [9.608, 0.794, 2.183], [4.124, 2.608, 7.069], [6.147, 4.044, 1.491], [6.024, 6.53, 3.357], [0.02, 9.731, 8.988], [9.565, 1.994, 4.946], [9.095, 9.986, 6.967], [6.022, 0.987, 9.041], [1.256, 4.815, 0.213], [4.387, 0.957, 1.815], [6.295, 6.599, 0.321], [9.733, 5.473, 11.027], [9.745, 7.828, 10.199], [8.372, 5.651, 2.059], [2.682, 3.444, 9.033], [1.143, 8.05, 6.269], [7.969, 6.114, 9.387], [3.669, 9.634, 2.451]], "Ta": [[6.621, 10.553, 10.275], [2.9, 8.814, 6.129], [0.438, 8.603, 10.701], [10.108, 2.647, 9.348], [10.406, 8.754, 6.095], [4.578, 7.944, 3.035], [2.264, 3.447, 6.925], [4.545, 2.867, 2.038], [1.931, 5.24, 9.446], [2.247, 5.934, 1.429], [8.341, 1.576, 3.532], [5.903, 8.201, 7.052]]}}, "run_times": ["melt and quench on the learned potential PET-MAD-S 1.6 (with VASP's single points, to correct its pressure), 3 runs (102 atoms): 7,140 to 12,522 s each on 4 vCPUs (AMD EPYC).", "r²SCAN+rVV10 relaxation in VASP, 6 runs (102 atoms): 361 to 688 s each on 16 vCPUs (AMD EPYC, Intel Xeon).", "r²SCAN response to a field in VASP, 4 runs (102 atoms): 1,152 to 4,706 s each on 16 vCPUs (AMD EPYC, Intel Xeon).", "r²SCAN+rVV10 force constants in VASP, 4 runs (102 atoms): 491 to 785 s each on 16 vCPUs (AMD EPYC, Intel Xeon).", "r²SCAN+rVV10 elastic constants in VASP, 6 runs (102 atoms): 1,075 to 1,514 s each on 16 vCPUs (AMD EPYC, Intel Xeon).", "HSE06 levels in VASP, 4 runs (102 atoms): 180 to 518 s each on 16 vCPUs (AMD EPYC, Intel Xeon).", "r²SCAN optical spectrum in VASP, 4 runs (102 atoms): 458 to 1,130 s each on 16 vCPUs (AMD EPYC, Intel Xeon).", "melt and quench on the learned potential PET-MAD-S 1.6, 3 runs (102 atoms): 5,418 to 5,987 s each on 4 vCPUs (Intel Xeon)."]}